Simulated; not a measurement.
{"formula": "Sc2Mg2PdPt2Zn", "space_group": "P-4m2", "property": "Bader charges", "method": {"name": "r²SCAN, with Bader's analysis of the density", "program": "our DFT code", "known_error": "In our tests on over 100 crystals, our DFT code's and VASP's mean charges of an element differed by 0.01 e in the median, and by about 0.3 e at most, in perchlorates, where our DFT code's match a calculation with all the electrons."}, "notes": ["Sites are numbered by element in the order of the structure's list, and are given only where an element's atoms differ by 0.05 e or more.", "A Bader charge is not an oxidation state: in a salt it's usually smaller, and in an alloy it also counts how the atoms share the space.", "Our own script averages the atoms' charges, and gives any maximum of the density on a bond between two like atoms of a non-metal or metalloid to those atoms.", "Electrons between the atoms, as in an electride, count as an atom's unless the density has a maximum there.", "The values leave out spin–orbit coupling."], "values": {"mean_charges_e": {"Sc": 1.62, "Mg": 1.59, "Pd": -1.24, "Pt": -2.22, "Zn": -0.74}, "charges_of_unlike_sites_e": {"Pt1": -2.17, "Pt2": -2.27}, "mean_basin_volumes_Å3": {"Sc": 10.4, "Mg": 5.6, "Pd": 23.1, "Pt": 29.8, "Zn": 20.1}}, "structure": {"cell": {"a": 4.555, "c": 6.493}, "sites": [["Sc", "2g", 0, 0.5, 0.2454], ["Mg", "2g", 0, 0.5, 0.7507], ["Pd", "1a", 0, 0, 0], ["Pt", "1b", 0.5, 0.5, 0], ["Pt", "1d", 0, 0, 0.5], ["Zn", "1c", 0.5, 0.5, 0.5]], "relaxed_in": "r²SCAN", "starting_structure": "a calculated one from the Open Quantum Materials Database"}, "ground_state": {"method": "r²SCAN", "program": "our DFT code", "energy_above_hull_meV_per_atom": 35, "magnetic_order": "none"}, "run_times": {"this_property": ["Our DFT code, r²SCAN single point with Bader charges (8 atoms, 640 k-points): 33 s on 4 vCPUs (AMD EPYC)."]}}